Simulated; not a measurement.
{"title": "Selective deposition: binding and first reactions of Si₃H₈ [trisilane] on dried amorphous SiO₂, with strained, exposed Si and 1.4 free OH per nm²", "notation": "A star marks what is bound to the surface. SiH₃ is silyl.", "series": [{"series": "Selective deposition: Si₃H₈ [trisilane] on each surface", "what_changes": "the surface"}, {"series": "Selective deposition: each precursor on dried amorphous SiO₂, with strained, exposed Si and 1.4 free OH per nm²", "what_changes": "the precursor"}], "method": {"slab": "The slab was cut from a glass that the learned potential PET-MAD-S 1.6 quenched from the melt, and that r²SCAN+rVV10 relaxed to zero stress. Its lower part is held, and the cut bonds there are capped with H or OH. That potential chose which silanols to condense, and annealed the top, and r²SCAN+rVV10 then chose among several forms. For this record DFT relaxed all but the 34 held atoms of the slab's 95 (Si₂₉H₈O₅₈), in a periodic cell of 12.05 by 12.04 Å at 91° (1.45 nm²) that is 30 Å high.", "dft": "Plane-wave PAW DFT, with a cutoff of 540 eV (around which the plane waves fade out), the Γ point alone, Gaussian smearing of 0.01 eV and a dipole correction. Each gas is one molecule in a box, at the same cutoff. Structures were converged on r²SCAN+rVV10's own forces, to 0.03 eV/Å unless a doubt says otherwise, by our optimiser, in which a learned potential only chooses the next point. Each energy is then a single point with a search for lower electronic states, magnetic ones included. The values in HSE06-D3(BJ), optB88-vdW, rev-vdW-DF2 and ωB97M-V are such single points on r²SCAN+rVV10's structures, and not those methods' own minima or saddles.", "search_for_poses": "Poses of the whole molecule were proposed by the learned potential PET-MAD-S 1.6.0 and another learned potential, from 240 starts and by brief heating. DFT relaxed 7 of the lowest. The bound state is the lowest that stayed whole, of those and of the reactions' own starts, and a lower one may exist.", "search_for_reactions": "The sorts of reaction were chosen by rule, from the molecule's groups and the face's sites. Each was searched with the potential PET-MAD (PET-MAD-S 1.6, learned from r²SCAN without spin), with D3(BJ) added, from many docked starts at a few sites of each kind and from the lowest poses, by climbing from half-made bonds and by driving them. A second search with a learned potential proposed further paths. DFT followed the likeliest paths of the likeliest sorts, going by their tops and by how firmly their products are held. A product is its own path's, and a lower one may lie at another site. A saddle has a negative curvature in DFT, and was followed down on both sides. No barrier was searched for between the gas, the bound state and a path's own start. A lower path, or another reaction altogether, may exist.", "warnings": "The optimiser's points go through the program's interface for dynamics, which can warn of a trajectory's energy whenever the search jumps to an unrelated structure. A real change of electronic state at a given structure shows against its single point, and is then listed as a doubt.", "states": "All of these are r²SCAN+rVV10's, unless a key names another method. An atom's number is its place in the cell, and a bonded neighbour is any atom within about 1.3 times the sum of the covalent radii, which at a saddle can be a mere contact. Energies count from the surface before the step, with any arriving gas far away. An imaginary wavenumber is from DFT's curvature along a direction that the optimiser's model gave, so its size is a lower limit. Bader's charges are left out where their basins were doubtful, and on a slab with covalent bonds between like atoms, where their signs can mislead. Löwdin's are on another scale, and are too positive by the electrons that their orbitals miss, as their mean shows. A slab's gap and edges are those of the whole thin slab at its k-points, surface states and underside included, so they aren't the material's own. Where a molecule has no bound empty level, its LUMO is a state of its box. The dipole is the whole cell's, and is positive where its positive end is on top. Lists of vibrations hold the other atoms still, and so can give a smaller imaginary one. Positions are those of the molecule and the atoms that hold it, with the vacuum along +z."}, "known_errors": ["This method's transition states missed our check against measurements: r²SCAN+rVV10 put 18 of 19, mostly of small molecules on silicon and metals, lower against the gas than experiments do, and was off by 0.38 eV on average (76% of their mean size, or 3.7 decades in a rate at 250 °C), and rev-vdW-DF2 by 0.30 eV (59%). A second check judged r²SCAN+rVV10's mean errors by pass marks that we fixed beforehand. Its measurements are mostly of small molecules, and its desorptions mostly of weakly bound ones, near 200 K. The 55 free-energy barriers to desorption from metals were 22% off, mostly too high, which passes, but is no better than guessing one value for all (rev-vdW-DF2 was 30% off, mostly too low, and misses). Without Au and Ag r²SCAN+rVV10's error is 32%, which would miss. The 31 on bare oxides and graphite were 18% off, which passes (rev-vdW-DF2 was 29% off, and misses). The 20 prefactors of desorption were 1.5 decades off, mostly too high, which only just passes, but is no better than guessing one value for all. The 16 free-energy barriers to a first reaction on metals were 26% off, mostly too low, which misses (rev-vdW-DF2 was 26% off, mostly too low, and misses). The 14 free-energy barriers to a layer's decomposition on metals were 51% off, mostly too high, which misses, and is no better than guessing one value for all (rev-vdW-DF2 was 50% off, and misses). The worst was four times too high, in a perfect layer that left its fragments no free site, and 3 more layers gave no value. The 10 chances that a precursor reacts at a collision were 4.2 decades off, too high in 8, which misses, and is no better than guessing one value for all (rev-vdW-DF2 was 4.0 decades off, too high in 8, and misses). About half of those references are our estimates from the dose that saturates a face, whereas the calculation is for its best site. The 12 chances that H₂ or CH₄ reacts at a collision with a metal were 1.6 decades off, too high in 12, which passes (rev-vdW-DF2 was 1.0 decades off, too high in 10, and passes). The 43 full layers' densities were 27% off, which misses. On metals the outcome was right for 42 of 43 molecules that react on heating, and 18 of 27 that leave whole, which misses. Another 5 of its slowest cases hadn't ended. No rate was checked for a precursor of Mo, Ru or Hf, on a native oxide, or for any precursor on a layer.", "In r²SCAN+rVV10, 39 bound states moved by 0.02 eV on average (1% of the binding), and by 0.2 eV at most. The tops of 34 fastest reactions moved by 0.11 eV (11% of the barrier): four were lower by 0.1 to 0.5 eV, and three were higher, the worst by 0.8 and 1.2 eV. Once a slower reaction's top fell by 0.5 eV, which made it the fastest. Both searches share their potentials and their rules for sites, so they can miss the same path.", "Outside the rates, energies are electronic ones, extrapolated to no smearing, with no zero-point, thermal or entropy terms and no spin–orbit coupling. They hold for this slab and coverage, and the slab's size wasn't varied for this case.", "The face is one ideal slab, without steps, defects or impurities other than any that its description names, and it carries one such molecule in each cell.", "These are calculated steps on ideal slabs, and no forecast of whether or where a film grows, even where the methods agree. A rule that we built on such steps called 22 of 50 published cases of selective deposition rightly (44%), where always saying “no selectivity” gets 25.", "The dried SiO₂ slab isn't in its lowest form. The values here count from the slab as it was prepared, unless they say otherwise."], "doubts": ["This is one patch of 1.5 nm² of one glass, whose sites differ from each other and from other patches'. It has strained small rings, and hollows about 5 Å deep. Its two silanols are a vicinal pair, with no hydrogen bond. One top Si is strongly flattened, and may be unusually reactive."], "binding": {"value": {"quantity": "adsorption energy, which is negative where it binds. With its sign turned it's the barrier to desorption, if none lies in the way of adsorption", "eV": {"r²SCAN+rVV10": -0.57, "HSE06-D3(BJ)": -0.75, "optB88-vdW": -0.78, "rev-vdW-DF2": -0.52, "ωB97M-V": -0.66}, "agreement": "The slab's 5 methods with dispersion agree on the sign, and span 0.26 eV, or 46% of r²SCAN+rVV10's value."}, "relaxed_poses_above_the_lowest_in_r²SCAN+rVV10_eV": "0.00, 0.00, 0.01, 0.01, 0.02, 0.03, 0.13. These are the relaxations' own energies, before any search for a lower magnetic state.", "held_by": "no bond or hydrogen bond, going by distances", "shortest_distances_Å": {"its H to the face's Si": 2.94}, "states": {"the surface alone": {"bonded_neighbours_Å": {"Si74": "O63 1.63, O93 1.64, O78 1.64, O77 1.68"}, "loewdin_charges_e": {"Si74": 1.86, "mean of all atoms": 0.07}, "gap_eV": {"r²SCAN+rVV10": 5.8, "HSE06-D3(BJ)": 6.91}, "band_edges_from_the_vacuum_eV": {"r²SCAN+rVV10": {"highest_filled": -8.0, "lowest_empty": -2.2}, "HSE06-D3(BJ)": {"highest_filled": -8.93, "lowest_empty": -2.02}}, "dipole_e_Å": -0.41}, "the free molecule": {"bonded_neighbours_Å": {"Si96": "H97 1.49, H98 1.49, Si99 2.34, Si103 2.34", "H97": "Si96 1.49"}, "loewdin_charges_e": {"Si96": 0.24, "H97": -0.06, "mean of all atoms": 0.05}, "homo_lumo_gap_eV": {"r²SCAN+rVV10": 6.35, "HSE06-D3(BJ)": 6.89}}, "the bound molecule": {"bonded_neighbours_Å": {"Si74": "O63 1.63, O93 1.64, O78 1.65, O77 1.69", "Si96": "H97 1.49, H98 1.49, Si103 2.34, Si99 2.35", "H97": "Si96 1.49"}, "loewdin_charges_e": {"Si74": 1.84, "Si96": 0.22, "H97": -0.07, "mean of all atoms": 0.07}, "gap_eV": {"r²SCAN+rVV10": 5.07, "HSE06-D3(BJ)": 5.71}, "dipole_e_Å": -0.44}}, "vibrations": {"method": "r²SCAN+rVV10, harmonic, with imaginary wavenumbers written as negative", "moving_atoms": "H8Si3", "zero_point_energy_less_the_reactants_eV": 0.05, "wavenumbers_per_cm": [2228, 2223, 2214, 2212, 2208, 2201, 2188, 2180, 965, 958, 942, 940, 933, 876, 860, 713, 704, 581, 567, 481, 465, 451, 378, 351, 254, 201, 125, 100, 75, 60, 50, 44, 36]}, "positions_Å": "O63 7.22 2.96 13.20; Si74 7.55 2.63 14.76; O77 6.27 1.56 14.99; O78 8.83 1.72 15.26; O93 7.92 4.15 15.27; Si96 4.22 4.36 15.55; H97 5.38 3.83 16.33; H98 4.62 4.35 14.12; Si99 3.91 6.55 16.34; H100 4.59 6.67 17.65; H101 4.50 7.53 15.40; H102 2.48 6.89 16.54; Si103 2.50 2.81 15.93; H104 3.05 1.44 15.80; H105 1.37 2.93 14.97; H106 1.96 2.97 17.30"}, "reactions": [{"sort": "scission of its Si–H bond", "equation": "Si₃H₈ → SiH(SiH₃)₂* + H*, opening one of the face's Si–O bonds", "reacting_bonds": {"where_the_path's_search_began": "with the molecule's Si brought to an O atom bonded to two Si, and its H to a Si atom bonded to four O, across the bond between those", "bonds_to_form": ["Si96–O66", "H98–Si71"], "bonds_to_break": ["Si96–H98", "O66–Si71"]}, "outcome": "One saddle was found on the path.", "values": [{"quantity": "barrier, from the bound molecule to the highest saddle", "eV": {"r²SCAN+rVV10": 0.46, "HSE06-D3(BJ)": 0.5, "optB88-vdW": 0.54, "rev-vdW-DF2": 0.46, "ωB97M-V": 0.55}, "agreement": "The slab's 5 methods with dispersion span 0.09 eV, or 20% of r²SCAN+rVV10's value."}, {"quantity": "energy of the highest saddle, from the reactants apart", "eV": {"r²SCAN+rVV10": -0.12, "HSE06-D3(BJ)": -0.25, "optB88-vdW": -0.24, "rev-vdW-DF2": -0.07, "ωB97M-V": -0.12}, "agreement": "The slab's 5 methods with dispersion agree on the sign, and span 0.18 eV, or 150% of r²SCAN+rVV10's value."}, {"quantity": "reaction energy with all the products on the surface, from the reactants apart", "eV": {"r²SCAN+rVV10": -1.72, "HSE06-D3(BJ)": -1.96, "optB88-vdW": -1.85, "rev-vdW-DF2": -1.6, "ωB97M-V": -1.81}, "agreement": "The slab's 5 methods with dispersion agree on the sign, and span 0.36 eV, or 21% of r²SCAN+rVV10's value."}], "states": [{"state": "the path's start", "is": "a minimum", "energy_eV": -0.45, "lengths_Å": {"Si96–O66": 2.9, "H98–Si71": 1.83, "Si96–H98": 1.54, "O66–Si71": 1.7}, "bonded_neighbours_Å": {"O66": "Si57 1.64, Si71 1.70", "Si71": "O65 1.68, O78 1.70, O66 1.70, O90 1.72, H98 1.83", "Si96": "H97 1.49, H98 1.54, Si99 2.34, Si103 2.35", "H98": "Si96 1.54, Si71 1.83"}, "loewdin_charges_e": {"O66": -0.82, "Si71": 1.75, "Si96": 0.35, "H98": -0.12, "mean of all atoms": 0.07}, "gap_eV": {"r²SCAN+rVV10": 5.06, "HSE06-D3(BJ)": 5.8}, "dipole_e_Å": -0.02}, {"state": "the saddle", "is": "a saddle", "energy_eV": -0.12, "lengths_Å": {"Si96–O66": 2.1, "H98–Si71": 1.6, "Si96–H98": 1.66, "O66–Si71": 1.87}, "angles_deg": {"H98–Si96–O66": 72, "Si71–O66–Si96": 89, "Si96–H98–Si71": 117, "O66–Si71–H98": 80}, "imaginary_wavenumber_per_cm": 165, "bonded_neighbours_Å": {"O66": "Si57 1.67, Si71 1.87, Si96 2.10", "Si71": "H98 1.60, O65 1.66, O78 1.69, O90 1.70, O66 1.87", "Si96": "H97 1.49, H98 1.66, O66 2.10, Si103 2.34, Si99 2.37", "H98": "Si71 1.60, Si96 1.66"}, "loewdin_charges_e": {"O66": -0.8, "Si71": 1.69, "Si96": 0.52, "H98": -0.13, "mean of all atoms": 0.07}, "gap_eV": {"r²SCAN+rVV10": 4.33, "HSE06-D3(BJ)": 5.04}, "dipole_e_Å": -0.22}, {"state": "the path's end", "is": "a minimum", "energy_eV": -1.72, "lengths_Å": {"Si96–O66": 1.67, "H98–Si71": 1.45, "Si96–H98": 2.36, "O66–Si71": 3.06}, "bonded_neighbours_Å": {"O66": "Si57 1.62, Si96 1.67", "Si71": "H98 1.45, O78 1.62, O65 1.65, O90 1.66", "Si96": "H97 1.48, O66 1.67, Si103 2.34, Si99 2.36", "H98": "Si71 1.45"}, "loewdin_charges_e": {"O66": -0.81, "Si71": 1.61, "Si96": 0.66, "H98": -0.15, "mean of all atoms": 0.07}, "gap_eV": {"r²SCAN+rVV10": 5.14, "HSE06-D3(BJ)": 5.82}, "dipole_e_Å": -0.27}], "vibrations_at_its_top": {"method": "r²SCAN+rVV10, harmonic, with imaginary wavenumbers written as negative", "moving_atoms": "H8OSi4", "zero_point_energy_less_the_reactants_eV": 0.07, "wavenumbers_per_cm": [2262, 2238, 2224, 2207, 2200, 2189, 2168, 1778, 1505, 948, 941, 933, 927, 916, 877, 849, 764, 712, 662, 627, 601, 538, 526, 495, 454, 442, 423, 416, 371, 260, 246, 195, 142, 118, 107, 80, 56, 36, -107]}, "positions_Å": {"the saddle": "Si57 11.40 10.66 12.91; O65 10.18 13.46 13.40; O66 10.31 11.14 14.07; Si71 9.17 12.59 14.40; O78 8.50 14.03 14.98; O90 7.71 11.72 14.45; Si96 10.62 10.98 16.14; H97 12.04 10.74 15.78; H98 9.81 12.40 15.85; Si99 10.84 11.94 18.29; H100 11.54 11.01 19.20; H101 11.61 13.21 18.23; H102 9.50 12.25 18.86; Si103 9.10 9.20 16.18; H104 9.04 8.70 14.79; H105 7.79 9.71 16.64; H106 9.60 8.19 17.14", "the path's end": "Si57 11.67 10.43 12.85; O65 9.97 13.28 13.46; O66 10.90 10.67 14.26; Si71 8.88 12.93 14.63; O78 8.31 14.41 14.99; O90 7.54 11.96 14.52; Si96 11.50 11.00 15.79; H97 12.75 10.22 15.96; H98 9.59 12.40 15.78; Si99 12.33 13.20 16.05; H100 13.23 13.18 17.23; H101 13.12 13.63 14.87; H102 11.28 14.23 16.29; Si103 10.00 10.23 17.41; H104 8.94 9.43 16.73; H105 9.36 11.35 18.14; H106 10.72 9.37 18.39"}}, {"sort": "scission of its Si–SiH₃ bond", "equation": "Si₃H₈ → SiH₂(SiH₃)* + SiH₃*, opening one of the face's Si–O bonds", "reacting_bonds": {"where_the_path's_search_began": "with the molecule's Si brought to an O atom bonded to two Si, and its Si to a Si atom bonded to four O, across the bond between those", "bonds_to_form": ["Si96–O78", "Si99–Si71"], "bonds_to_break": ["Si96–Si99", "O78–Si71"]}, "outcome": "One saddle was found on the path.", "values": [{"quantity": "barrier, from the bound molecule to the highest saddle", "eV": {"r²SCAN+rVV10": 1.13, "HSE06-D3(BJ)": 1.18, "optB88-vdW": 1.18, "rev-vdW-DF2": 1.06, "ωB97M-V": 1.24}, "agreement": "The slab's 5 methods with dispersion span 0.18 eV, or 16% of r²SCAN+rVV10's value."}, {"quantity": "energy of the highest saddle, from the reactants apart", "eV": {"r²SCAN+rVV10": 0.56, "HSE06-D3(BJ)": 0.43, "optB88-vdW": 0.4, "rev-vdW-DF2": 0.54, "ωB97M-V": 0.57}, "agreement": "The slab's 5 methods with dispersion agree on the sign, and span 0.17 eV, or 30% of r²SCAN+rVV10's value."}, {"quantity": "reaction energy with all the products on the surface, from the reactants apart", "eV": {"r²SCAN+rVV10": -1.31, "HSE06-D3(BJ)": -1.42, "optB88-vdW": -1.47, "rev-vdW-DF2": -1.23, "ωB97M-V": -1.47}, "agreement": "The slab's 5 methods with dispersion agree on the sign, and span 0.24 eV, or 18% of r²SCAN+rVV10's value."}], "states": [{"state": "the saddle", "is": "a saddle", "energy_eV": 0.56, "lengths_Å": {"Si96–O78": 2.2, "Si99–Si71": 2.61, "Si96–Si99": 2.56, "O78–Si71": 1.78}, "angles_deg": {"Si99–Si96–O78": 83, "Si71–O78–Si96": 92, "Si96–Si99–Si71": 68, "O78–Si71–Si99": 91}, "imaginary_wavenumber_per_cm": 202, "bonded_neighbours_Å": {"Si71": "O65 1.66, O90 1.70, O66 1.71, O78 1.78, Si99 2.61", "O78": "Si74 1.64, Si71 1.78, Si96 2.20", "Si96": "H97 1.47, H98 1.51, O78 2.20, Si103 2.34, Si99 2.56", "Si99": "H102 1.48, H100 1.49, H101 1.49, Si96 2.56, Si71 2.61"}, "loewdin_charges_e": {"Si71": 1.64, "O78": -0.81, "Si96": 0.52, "Si99": 0.35, "mean of all atoms": 0.07}, "gap_eV": {"r²SCAN+rVV10": 4.08, "HSE06-D3(BJ)": 4.83}, "dipole_e_Å": -0.14}, {"state": "the path's end", "is": "a minimum", "energy_eV": -1.31, "lengths_Å": {"Si96–O78": 1.68, "Si99–Si71": 2.33, "Si96–Si99": 3.47, "O78–Si71": 2.62}, "bonded_neighbours_Å": {"Si71": "O66 1.67, O65 1.67, O90 1.69, Si99 2.33", "O78": "Si74 1.62, Si96 1.68", "Si96": "H97 1.48, H98 1.48, O78 1.68, Si103 2.34", "Si99": "H100 1.48, H102 1.49, H101 1.49, Si71 2.33"}, "loewdin_charges_e": {"Si71": 1.46, "O78": -0.81, "Si96": 0.8, "Si99": 0.35, "mean of all atoms": 0.07}, "gap_eV": {"r²SCAN+rVV10": 5.29, "HSE06-D3(BJ)": 6.01}, "dipole_e_Å": -0.22}]}], "other_sorts_that_were_searched": [{"sort": "exchange of its SiH₃ with the face's O–H", "equation": "O–H* + Si₃H₈ → O–SiH₂(SiH₃)* + SiH₄", "outcome": "The potential ranked it behind those above, so DFT didn't follow it."}, {"sort": "exchange of its H with the face's O–H", "equation": "O–H* + Si₃H₈ → O–SiH(SiH₃)₂* + H₂", "outcome": "The potential ranked it behind those above, so DFT didn't follow it."}], "rates": {"about": "Rates are by transition-state theory, from each named method's energies on r²SCAN+rVV10's structures, with a value for each temperature. The spread is the range of the methods' logarithms. rev-vdW-DF2 and optB88-vdW are close kin, so their agreement shows little. Gases are ideal, with their translation, rigid rotation, symmetry number and spin. Calculated vibrations are r²SCAN+rVV10's harmonic ones, of the whole molecule and of the surface's light atoms that it engages. A small imaginary one counts as real, and any under 50 cm⁻¹ is raised to that. Estimated vibrations come from a rule of ours, which turns a gas's rigid motions into soft vibrations and is fitted to calculated ones, so their prefactors are only typical ones. On 919 calculated states, most of them outside that fit, it misses the free energy's thermal part by 12% on average (about 13-fold in a rate at 280 °C), and by far more with bulky ligands, so it's shifted to match a like calculated state where there is one. Every site is taken to cover 0.2 nm², to match the calculated one, to ignore its neighbours and to trap each molecule that strikes it while it's empty. Desorption follows from that by detailed balance. “At once” marks a constant over kT/h, about 10¹³ s⁻¹, where this theory fails and no spread is given. A reaction's rate is how fast an unreacted site is converted for good, if that were its only reaction. A product can fall back until its by-product leaves, or until a further step uses it up, which is assumed to take a second. Only the time that a site spends unreacted is counted, so a rate can exceed that step's. The rate includes the wait for a molecule, so it can't exceed the collisions, and methods that all reach that limit may still differ on the barrier. Tunnelling, other conformers and a weakly bound molecule's free gliding are left out, so the spread isn't the whole error. These are single steps on an ideal face, and not rates of growth.", "celsius": [150, 250, 350, 450], "gas_pressure_Pa": 10, "log10_collisions_with_a_site_per_second": [4.4, 4.4, 4.3, 4.3], "the_whole_molecule": {"vibrations": "calculated", "entropy_of_adsorption_J_per_mol_K_at_250_C_and_1_bar": -171, "desorption": {"log10_prefactor_per_second_at_250_C": 17.1, "arrhenius_activation_energy_eV_at_250_C": {"r²SCAN+rVV10": 0.45, "optB88-vdW": 0.66, "HSE06-D3(BJ)": 0.63, "ωB97M-V": 0.54}, "log10_rate_constant_per_second": {"r²SCAN+rVV10": [11.7, 12.8, "at once", "at once"], "rev-vdW-DF2": [12.3, "at once", "at once", "at once"], "optB88-vdW": [9.2, 10.8, 11.8, 12.5], "HSE06-D3(BJ)": [9.6, 11.1, 12.0, 12.7], "ωB97M-V": [10.6, 11.9, 12.7, "at once"], "spread": [3.1, null, null, null]}}, "log10_share_of_sites_taken_if_it_did_not_react": {"r²SCAN+rVV10": [-7.3, -8.4, -9.1, -9.6], "rev-vdW-DF2": [-7.8, -8.8, -9.5, -9.9], "optB88-vdW": [-4.8, -6.4, -7.4, -8.2], "HSE06-D3(BJ)": [-5.2, -6.7, -7.7, -8.4], "ωB97M-V": [-6.2, -7.5, -8.4, -9.0], "spread": [3.0, 2.4, 2.1, 1.7]}}, "reactions": [{"equation": "Si₃H₈ → SiH(SiH₃)₂* + H*, opening one of the face's Si–O bonds", "note": "By r²SCAN+rVV10 at 450 °C its product mostly falls back, so its rate rests on the assumed further step, and would be higher if that is quicker.", "vibrations": "calculated", "over_its_transition_state_from_the_bound_molecule": {"log10_prefactor_per_second_at_250_C": 11.6, "arrhenius_activation_energy_eV_at_250_C": {"r²SCAN+rVV10": 0.46, "rev-vdW-DF2": 0.47, "optB88-vdW": 0.55, "HSE06-D3(BJ)": 0.5, "ωB97M-V": 0.55}, "log10_rate_constant_per_second": {"r²SCAN+rVV10": [6.1, 7.2, 7.9, 8.4], "rev-vdW-DF2": [6.1, 7.1, 7.9, 8.4], "optB88-vdW": [5.1, 6.4, 7.2, 7.8], "HSE06-D3(BJ)": [5.6, 6.8, 7.5, 8.1], "ωB97M-V": [5.0, 6.3, 7.1, 7.8], "spread": [1.1, 0.9, 0.8, 0.6]}}, "log10_reverse_rate_constant_per_second": {"r²SCAN+rVV10": [-6.6, -3.0, -0.5, 1.2], "rev-vdW-DF2": [-5.7, -2.3, 0.0, 1.7], "optB88-vdW": [-6.6, -3.0, -0.6, 1.2], "HSE06-D3(BJ)": [-7.7, -3.9, -1.3, 0.6], "ωB97M-V": [-7.6, -3.8, -1.2, 0.6], "spread": [2.0, 1.6, 1.3, 1.1]}, "log10_rate_of_first_reaching_its_product_per_site_per_second": {"r²SCAN+rVV10": [-1.2, -1.2, -1.2, -1.2], "rev-vdW-DF2": [-1.8, -1.7, -1.6, -1.6], "optB88-vdW": [0.3, 0.0, -0.2, -0.4], "HSE06-D3(BJ)": [0.4, 0.1, -0.1, -0.3], "ωB97M-V": [-1.2, -1.2, -1.2, -1.2], "spread": [2.2, 1.8, 1.5, 1.3]}, "log10_rate_per_site_per_second_if_it_were_the_only_reaction": {"r²SCAN+rVV10": [-1.2, -1.2, -1.3, -2.5], "rev-vdW-DF2": [-1.8, -1.7, -2.0, -3.3], "optB88-vdW": [0.3, 0.0, -0.3, -1.6], "HSE06-D3(BJ)": [0.4, 0.1, -0.2, -1.0], "ωB97M-V": [-1.2, -1.2, -1.3, -1.9], "spread": [2.2, 1.8, 1.8, 2.3]}}, {"equation": "Si₃H₈ → SiH₂(SiH₃)* + SiH₃*, opening one of the face's Si–O bonds", "vibrations": "calculated and estimated", "over_its_transition_state_from_the_bound_molecule": {"log10_prefactor_per_second_at_250_C": 11.6, "log10_rate_constant_per_second": {"r²SCAN+rVV10": [-1.9, 0.7, 2.4, 3.7], "rev-vdW-DF2": [-1.1, 1.3, 3.0, 4.1], "optB88-vdW": [-2.5, 0.2, 2.1, 3.4], "HSE06-D3(BJ)": [-2.5, 0.2, 2.0, 3.3], "ωB97M-V": [-3.2, -0.4, 1.5, 2.9], "spread": [2.1, 1.7, 1.5, 1.2]}}, "log10_rate_per_site_per_second_if_it_were_the_only_reaction": {"r²SCAN+rVV10": [-9.2, -7.7, -6.7, -6.0], "rev-vdW-DF2": [-9.0, -7.5, -6.5, -6.2], "optB88-vdW": [-7.3, -6.2, -5.4, -4.9], "HSE06-D3(BJ)": [-7.7, -6.5, -5.7, -5.2], "ωB97M-V": [-9.4, -7.9, -6.8, -6.0], "spread": [2.1, 1.7, 1.4, 1.3]}}]}, "run_times": ["placing of the adsorbate's starts, by geometry alone: 4 s on 4 vCPUs (AMD EPYC).", "relaxations with a learned potential, and not DFT, 2 runs (106 atoms): 2 to 31 s each on one shared H100.", "anneals by molecular dynamics, and relaxations with a learned potential, and not DFT, 3 runs (106 atoms): 35 to 55 s each on one shared H100.", "search for poses with the learned potential PET-MAD-S 1.6.0 and D3 (106 atoms): 1,525 s on 16 vCPUs (AMD EPYC).", "r²SCAN+rVV10 relaxation, with the learned potential PET-MAD choosing the steps, 12 runs (95 to 106 atoms): 37 to 182 s each on 16 vCPUs (AMD EPYC, Intel Xeon).", "r²SCAN+rVV10 single point, with a search for lower electronic states, 12 runs (95 to 106 atoms): 44 to 234 s each on 16 vCPUs (AMD EPYC, Intel Xeon).", "r²SCAN+rVV10 relaxation of a molecule in the DFT code, with the learned potential PET-MAD choosing the steps (11 atoms): 42 s on 8 vCPUs (Intel Xeon).", "r²SCAN+rVV10 single point of a molecule in the DFT code, with a search for lower electronic states (11 atoms): 65 s on 8 vCPUs (Intel Xeon).", "search for the step's paths with the learned potential PET-MAD and D3(BJ), 4 runs (106 atoms): 1,824 to 5,134 s each on 16 vCPUs (AMD EPYC).", "first guesses at the step's saddles with the learned potential PET-MAD and D3(BJ), 4 runs (106 atoms): 343 to 531 s each on 16 vCPUs (AMD EPYC, Intel Xeon).", "searches for saddles and their ends with a learned potential, and not DFT, 12 runs (106 atoms): 13 to 252 s each on one shared H100.", "turning groups about their bonds, with no energies, 4 runs: 2 to 3 s each on 4 vCPUs (AMD EPYC).", "checks of the proposed structures with the learned potential PET-MAD and D3(BJ), 4 runs (106 atoms): 138 to 278 s each on 8 vCPUs (AMD EPYC).", "r²SCAN+rVV10 search for saddles and their ends in the DFT code, with the learned potential PET-MAD choosing the steps, 2 runs (106 atoms): 828 to 885 s each on 32 vCPUs (AMD EPYC, Intel Xeon).", "rev-vdW-DF2 single point of a molecule in the DFT code, with a search for lower electronic states (11 atoms): 27 s on 8 vCPUs (AMD EPYC).", "optB88-vdW single point of a molecule in the DFT code, with a search for lower electronic states (11 atoms): 27 s on 8 vCPUs (AMD EPYC).", "HSE06-D3(BJ) single point of a molecule in the DFT code, with a search for lower electronic states (11 atoms): 31 s on 8 vCPUs (AMD EPYC).", "ωB97M-V single point of a molecule in the DFT code, with a search for lower electronic states (11 atoms): 195 s on 8 vCPUs (Intel Xeon).", "rev-vdW-DF2 single point, with a search for lower electronic states, 2 runs (95 to 106 atoms): 36 to 182 s each on 16 vCPUs (AMD EPYC, Intel Xeon).", "optB88-vdW single point, with a search for lower electronic states, 2 runs (95 to 106 atoms): 31 to 40 s each on 16 vCPUs (AMD EPYC).", "HSE06-D3(BJ) single point, with a search for lower electronic states, 2 runs (95 to 106 atoms): 174 to 438 s each on 16 vCPUs (AMD EPYC).", "ωB97M-V single point, with a search for lower electronic states, 2 runs (95 to 106 atoms): 436 to 438 s each on 16 vCPUs (AMD EPYC).", "rev-vdW-DF2 single points on 3 structures in the DFT code, with a search for lower electronic states, 2 runs (106 atoms): 102 to 222 s each on 16 vCPUs (AMD EPYC, Intel Xeon).", "optB88-vdW single points on 3 structures in the DFT code, with a search for lower electronic states, 2 runs (106 atoms): 113 to 306 s each on 16 vCPUs (AMD EPYC, Intel Xeon).", "HSE06-D3(BJ) single points on 3 structures in the DFT code, with a search for lower electronic states, 2 runs (106 atoms): 474 to 475 s each on 16 vCPUs (AMD EPYC).", "ωB97M-V single points on 3 structures in the DFT code, with a search for lower electronic states, 2 runs (106 atoms): 2,506 to 2,881 s each on 16 vCPUs (Intel Xeon).", "r²SCAN+rVV10 force constants by finite differences in the DFT code, 4 runs (95 to 106 atoms): 200 to 1,388 s each on 16 vCPUs (AMD EPYC, Intel Xeon).", "r²SCAN+rVV10 force constants by finite differences in the DFT code (11 atoms): 374 s on 8 vCPUs (AMD EPYC)."]}